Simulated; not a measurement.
{"formula": "Ca2TeI2", "space_group": "P-3m1", "property": "refractive index and optical absorption", "method": {"name": "r²SCAN+rVV10 by independent particles, moved to HSE06's gap, without excitons, local fields, phonons or spin–orbit coupling", "program": "dft", "known_error": "In our tests on 54 crystals with direct gaps over 1.2 eV, it missed the refractive index measured below the gap by 3% on average, while Abbe numbers were about a quarter too high, and absorption near the edge was often only half the measured."}, "notes": ["Local fields would lower the index and the absorption most for light polarised perpendicular to its layers. In our tests on four layered semiconductors, that index less the one within the layers was 0.2 to 0.6 too high, so a large birefringence may be half the real one, and a small one many times too small or of the wrong sign. If p, d or f levels of Te and I form a band edge, spin–orbit coupling mixes them, which can shrink the spread between polarisations.", "The onsets share the error of HSE06's gap. In our tests on 150 semiconductors to which it gave 1 to 4 eV, HSE06 missed the measured gap by 0.3 eV on average, and was up to about 1 eV too narrow in ionic ones.", "The remaining notes are on the crystal's structure and ground state.", "The gap in r²SCAN+rVV10 is typically 20 to 30% too narrow, by our tests.", "With spin–orbit coupling a gap in r²SCAN+rVV10 is usually too narrow, so it needn't be nearer the real one than the gap without."], "caution": "Some of these results are doubtful; see the notes after them.", "values": {"refractive_index_at_long_wavelengths": 2.1, "electronic_permittivity": 4.42, "refractive_index_at_589_nm": 2.19, "refractive_index_at_589_nm_by_polarisation": {"across c": 2.21, "along c": 2.17}, "birefringence_at_long_wavelengths": 0.023, "birefringence_at_589_nm": 0.032, "abbe_number": 16, "onset_of_direct_absorption_at_1_per_μm_eV": 4.12, "onset_above_band_gap_eV": 0.78, "onset_of_direct_absorption_at_10_per_μm_eV": 4.2, "direct_absorption_at_589_nm_per_μm": 0, "efficiency_of_an_ideal_solar_cell_0.5_μm_thick_by_direct_absorption_percent": 0.0}, "structure": {"cell": {"a": 4.479, "c": 10.66}, "sites": [["Ca", "2d", "1/3", "2/3", 0.173], ["Te", "1a", 0, 0, 0], ["I", "2d", "1/3", "2/3", 0.662]], "relaxed_in": "r²SCAN+rVV10", "starting_structure": "a calculated one from the Alexandria database"}, "ground_state": {"method": "r²SCAN+rVV10", "program": "dft", "energy_above_hull_meV_per_atom": 2, "magnetic_order": "none"}, "notes_on_the_results": {"notes": ["Every transition is moved up by 0.53 eV, which makes the least direct gap 4.12 eV, as in HSE06. The band gap in HSE06 is 3.34 eV, and without phonons nothing is absorbed between the two.", "The transition across r²SCAN+rVV10's least direct gap, at M, is allowed: its Kane energy 2|p|²/m is 2.10 eV, as a mean over polarisations (3.1 across c and 0.00 along c).", "Some polarisation reaches 1 per μm at 4.12 eV, and at 4.28 eV all of them do, a spread of 0.16 eV. By axis, it is first reached at 4.12 eV across c and 4.28 eV along c.", "Up to 11 eV, the mean ε₂, smoothed by 0.1 eV, has peaks of 4.6 at 4.6 eV, 9.0 at 6.5 eV and 5.9 at 8.1 eV.", "Spin–orbit coupling, which is left out, narrows the least direct gap by 0.13 eV, and may move the onsets by as much.", "The remaining notes are on the crystal's structure and ground state.", "The crystal's relaxation began in space group C2/m with 5 atoms in the primitive cell, and ended within 0.03 Å of the higher symmetry of space group P-3m1."]}, "run_times": {"this_property": ["HSE06 single point with band energies (5 atoms, 50 k-points, bands at 4 k-points): 12 s on 16 vCPUs (Intel Xeon).", "r²SCAN+rVV10 single point with independent-particle optics (5 atoms, 120 k-points, 60-point k-mesh for the optics, 77 bands, k·p interpolation between the k-points): 74 s on 4 vCPUs (Intel Xeon).", "r²SCAN+rVV10 single point with independent-particle optics (5 atoms, 120 k-points, 1 k-point for the optics, 26 empty bands): 30 s on 4 vCPUs (Intel Xeon).", "Together these used 10 vCPU-minutes."]}}